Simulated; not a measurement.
{"formula": "MnNi9Ga2", "space_group": "P4/mmm", "property": "plasma frequency and Fermi velocity", "method": {"name": "r²SCAN", "program": "The DFT code and BoltzTraP2 26.3.1", "known_error": "In our tests on 28 metals, its plasma frequencies missed the measured ones by 13% in the median and were mostly too high, most of all in the magnets Fe and FeSn, at 1.7 and 2.6 times the measured."}, "notes": ["BoltzTraP2 interpolated the bands from 980 irreducible k-points. The sums over the Fermi surface are at 300 K, without spin–orbit coupling. The plasma frequency is Drude's, unscreened. All electrons are taken to have one mean free path λ, which isn't calculated. Correlations that make electrons heavier are left out.", "These are the figures of the magnetic order that is given, and can change much with that order.", "The remaining notes are on the crystal's structure and ground state.", "r²SCAN can give a metal moments that are too large, or that the real one lacks, and can choose the wrong order."], "values": {"plasma_frequency_eV": 4.35, "rms_fermi_velocity_1e5_m_per_s": 3.77, "resistivity_times_mean_free_path_1e-16_ohm_m2": 11.4, "lowest_plasma_frequency_eV": 4.05, "highest_plasma_frequency_eV": 4.5, "resistivity_times_mean_free_path_along_best_axis_1e-16_ohm_m2": 10.7, "resistivity_times_mean_free_path_along_worst_axis_1e-16_ohm_m2": 13.4, "spin_polarisation_of_current_percent": 47}, "structure": {"cell": {"a": 3.548, "c": 10.586}, "sites": [["Mn", "1a", 0, 0, 0], ["Ni", "1c", 0.5, 0.5, 0], ["Ni", "2e", 0, 0.5, 0.5], ["Ni", "2h", 0.5, 0.5, 0.334], ["Ni", "4i", 0, 0.5, 0.1672], ["Ga", "2g", 0, 0, 0.3337]], "relaxed_in": "r²SCAN", "starting_structure": "a calculated one from the Materials Project"}, "ground_state": {"method": "r²SCAN", "program": "dft", "energy_above_hull_meV_per_atom": 6, "magnetic_order": "ferromagnetic"}, "notes_on_the_results": {"notes": ["The plasma frequency is 4.50 eV in the ab plane and 4.05 along c, with a root mean square of 4.35.", "The resistivity times λ is 10.7 × 10⁻¹⁶ Ω m² in the ab plane and 13.4 along c, with a harmonic mean of 11.4.", "The mean plasma frequency is 3.74 eV for the majority spin and 2.23 eV for the minority spin, which add in squares. In these sums the two spins have 0.21 and 0.36 states per eV and atom, with root-mean-square velocities of 5.35 and 2.43 × 10⁵ m/s. With one relaxation time, the current's spin polarisation is 47%, in favour of the majority spin."]}, "run_times": {"this_property": ["r²SCAN single point with band energies, 9 runs (12 atoms, 726 k-points, spin-polarised): from 23 s (bands at 60 k-points) to 51 s (bands at 320 k-points) on 16 vCPUs (AMD EPYC), summing to 5.2 min.", "BoltzTraP2, band interpolation and Boltzmann transport, 4 runs (12 atoms): from 14 s (22 bands, 164 irreducible k-points) to 19 s (22 bands, 980 irreducible k-points) on 4 vCPUs (AMD EPYC), summing to 66 s.", "Together these used 87 vCPU-minutes."]}}